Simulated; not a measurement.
{"formula": "La4VOSe6", "space_group": "P6_3mc", "property": "dielectric response", "method": {"name": "r²SCAN finite displacements for the vibrations and the Born charges, by forces and Berry phases, and PBEsol+U (U = 2.4 eV on V) perturbation theory for the electronic permittivity, at 0 K, in its magnetic order and averaged over that order's domains", "program": "dft", "known_error": "In our tests on magnetic insulators, nearly all with a U, PBEsol's electronic permittivity on its own structures was typically 17% above the measured one (17 crystals, whose mean errors ran from 5 to 40%), and in CrN, where it stood in as it does here, both permittivities were about 35% above those of one measured film."}, "notes": ["The indices and the reflectance, at normal incidence, hold well below the gap and above the vibrations, and the polarisability is by Clausius and Mossotti's relation. A single permittivity is a mean over directions, and the single index and the reflectance follow from the mean electronic permittivity. The principal indices are listed lowest first, and the birefringence is their spread.", "Tensors have x along a and y in the plane of a and b, and a Born tensor is that of the atom at its site's listed position, with a row for each direction of the field. An element's sites are numbered in the structure's order.", "The listed frequencies are harmonic, at Γ and transverse, with each degenerate set given once. Stability away from Γ wasn't calculated.", "The static permittivity is for a cell that keeps its shape, so it leaves out any part from a piezoelectric strain.", "The remaining notes are on the crystal's structure and ground state.", "r²SCAN can choose the wrong magnetic order, or give one to a crystal that really has none."], "caution": "Some of these results are doubtful; see the notes after them.", "structure": {"cell": {"a": 9.794, "c": 7.067}, "sites": [["La", "2b", "1/3", "2/3", 0], ["La", "6c", 0.1992, 0.8008, 0.4525], ["V", "2a", 0, 0, 0.3021], ["O", "2b", "1/3", "2/3", 0.335], ["Se", "6c", 0.1207, 0.8793, 0.0565], ["Se", "6c", 0.4704, 0.5296, 0.739]], "relaxed_in": "r²SCAN", "starting_structure": "a guess, made by putting other elements into another crystal's structure, and relaxing or resizing it with learned potentials"}, "values": {"static_permittivity": 21.6, "electronic_permittivity": 8.69, "ionic_permittivity": 12.9, "refractive_index": 2.95, "principal_refractive_indices": [2.935, 2.935, 2.975], "birefringence": 0.04, "reflectance_below_the_gap": 0.244, "electronic_polarisability_Å3_per_formula_unit": 50.4, "static_permittivity_tensor": [[22.0, 0, 0], [0, 22.0, 0], [0, 0, 20.7]], "electronic_permittivity_tensor": [[8.62, 0, 0], [0, 8.62, 0], [0, 0, 8.85]], "born_charges_e": [{"site": "La1", "mean": 4.51, "tensor": [[4.32, 0, 0], [0, 4.32, 0], [0, 0, 4.9]]}, {"site": "La2", "mean": 4.39, "tensor": [[4.73, -0.33, 0.25], [-0.33, 4.34, -0.15], [-0.08, 0.05, 4.11]]}, {"site": "V", "mean": 0.97, "tensor": [[0.47, 0, 0], [0, 0.47, 0], [0, 0, 1.98]]}, {"site": "O", "mean": -3.58, "tensor": [[-3.51, 0, 0], [0, -3.51, 0], [0, 0, -3.72]]}, {"site": "Se1", "mean": -2.26, "tensor": [[-2.21, -0.01, -0.35], [-0.01, -2.22, 0.2], [-0.18, 0.1, -2.36]]}, {"site": "Se2", "mean": -2.76, "tensor": [[-2.75, 0.01, -0.05], [0.01, -2.74, 0.03], [-0.17, 0.1, -2.8]]}], "infrared_active_frequencies_cm-1": [55, 86, 88, 94, 117, 128, 129, 132, 138, 141, 146, 158, 167, 177, 195, 207, 208, 335, 337], "permittivity_that_each_adds": [1.72, 0.64, 0.15, 0.6, 0.89, 1.98, 2.4, 0.34, 1.43, 0.1, 0.19, 0.34, 0.04, 0.38, 0.04, 0.28, 0.14, 0.76, 0.44], "other_optical_frequencies_cm-1": [25, 61, 64, 70, 76, 83, 104, 109, 113, 113, 120, 125, 133, 137, 144, 147, 159, 160, 163, 167, 170, 174, 188, 193, 215, 334, 342], "highest_polar_longitudinal_frequency_cm-1": 367}, "ground_state": {"method": "r²SCAN", "program": "dft", "energy_above_hull_meV_per_atom": 0, "magnetic_order": "antiferromagnetic"}, "notes_on_the_results": {"notes": ["Perturbation theory here doesn't take r²SCAN with spin, so the electronic permittivity is PBEsol+U's, on the same structure. HSE06 gave no electronic permittivity. One of its runs stopped before its end. So PBEsol stood in for HSE06, with a U of 2.4 eV on V. In our tests PBEsol+U's value was 8 to 34% above HSE06's in seven magnets, and 81% in one with a narrow gap, so it doesn't compare well with another crystal's in HSE06.", "Of the 12.9 that the ions add to the mean permittivity, 2.40 comes from the vibration at 129 cm⁻¹ (kinetic energy 63% Se and 36% La), 1.98 from that at 128 cm⁻¹ (57% Se and 43% La) and 1.72 from that at 55 cm⁻¹ (58% La and 37% Se). The polar vibrations' mean frequency, weighted by what each adds and taken over inverse squares, is 102 cm⁻¹.", "The lowest optical vibration's kinetic energy is 70% La and 30% Se, and the highest one's 95% O.", "For comparison, the crystal was relaxed again and calculated wholly in PBEsol, with a U of 2.4 eV on V. Its volume there is 4.0% smaller. Its gap on the k-mesh is then 2.01 eV. That gives a mean electronic permittivity of 8.95 and a static one of 21.2, with the lowest vibration at 25 cm⁻¹. That relaxation, and any run in PBEsol with phonons or Berry phases, count in this record's times, but not in its values.", "The remaining notes are on the crystal's structure and ground state.", "Without a U, the gap in r²SCAN of a compound with moments on an open d shell can be several times too narrow."]}, "run_times": {"this_property": ["r²SCAN finite-difference Γ-point phonons with their ground state (48 atoms, 18 k-points, spin-polarised): 1.8 h on 16 vCPUs (Intel Xeon).", "r²SCAN single point with Berry-phase polarisation, 43 runs (48 atoms, 24 k-points, spin-polarised): 1.8 to 6.3 min each on 16 vCPUs (Intel Xeon), summing to 2.6 h.", "HSE06 single point (48 atoms, 4 k-points, spin-polarised): 7.6 min on 16 vCPUs (Intel Xeon).", "HSE06 DFPT permittivity and Born charges with their ground state, unfinished (48 atoms, 4 k-points, spin-polarised): 10 h on 32 vCPUs (Intel Xeon).", "PBEsol+U single point (48 atoms, 8 k-points, spin-polarised): 52 s on 4 vCPUs (AMD EPYC).", "PBEsol+U single point, 2 runs (48 atoms, spin-polarised): 64 s (40 k-points) and 99 s (36 k-points) on 16 vCPUs.", "PBEsol+U single point with band energies, 4 runs (48 atoms, spin-polarised): from 2.0 min (40 k-points, bands at 15 k-points) to 4.7 min (36 k-points, bands at 29 k-points) on 16 vCPUs, summing to 13 min.", "PBEsol+U DFPT permittivity and Born charges with their ground state (48 atoms, 18 k-points, further k-points of its own for the field's response, spin-polarised): 7.2 min on 16 vCPUs (Intel Xeon).", "PBEsol+U relaxation (48 atoms, 8 k-points, spin-polarised, 6 steps): 57 s on 16 vCPUs (AMD EPYC).", "PBEsol+U DFPT Γ-point phonons, permittivity and Born charges with their ground state (48 atoms, 18 k-points, further k-points of its own for the field's response, spin-polarised): 31 min on 16 vCPUs (Intel Xeon).", "Together these used 407 vCPU-hours."]}}